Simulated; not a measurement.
{"defect": "Si in place of Al", "place": "2.9 Å from the electrode's outer plane at interface 1", "stack": "amorphous Al₂O₃ between Mo(110) electrodes with 6.2 more O per nm²", "series": ["Si in place of the oxide's cation, in a stack of amorphous Al₂O₃ between Mo(110) electrodes with 6.2 more O per nm², by its depth", "Impurities in place of the oxide's cation at interface 1, in a stack of amorphous Al₂O₃ between Mo(110) electrodes with 6.2 more O per nm², by the element", "Si in place of the oxide's cation at the interface, for amorphous Al₂O₃ between electrodes, by the electrode"], "model": "The clean cell has 259 atoms and an area of 112 Å², with sides of 10.3 and 10.9 Å. It repeats the electrode and the oxide with no vacuum, so it's a shorted capacitor with two interfaces, whose outer planes of metal are 19.3 Å apart. The electrode is 5 atomic planes of bcc Mo(110). It has r²SCAN's lattice. The oxide has 7 O atoms beyond its formula for each interface. So thin a glass lies partly in layers along the electrodes. The learned potential PET-MAD melted the oxide and cooled it over 19 ps to its bulk's density, with springs that kept the electrode whole and the layers from mixing. r²SCAN took one of 3 such stacks, in which less space charge was frozen than in the lowest, tried 14 local disturbances on it (none of the last round lowered it by over 0.06 eV), and relaxed its atoms and period. It is one model, and a real interface has many structures. A barrier comes from a straight line through the oxide's inner potentials, extended towards the metal, though in a glass they can bend. ", "method": "Plane-wave PAW DFT, with waves that fade out about a cutoff of 510 eV and end at 561, a shifted 2×2×1 k-mesh and 0.2 eV of Gaussian smearing, extrapolated to none. The meta-GGA r²SCAN relaxed all the atoms. The screened hybrid HSE06, the meta-GGA LAK and the GGA PBEsol are single points on its structures. Each functional's last run had a search for lower electronic states, and a free spin unless a note says otherwise. A hybrid gives the oxide the widest gap of these, and is the least suited to the metal. The learned potential PET-MAD relaxed 12 starts at this site. r²SCAN relaxed 3 of the resulting forms. Before r²SCAN's lowest form was chosen, another learned potential relaxed 64 distortions of the best so far, and r²SCAN relaxed 2 of the new forms that it gave. The lattice is the clean stack's. Every formation energy includes r²SCAN's step to a 4×4×1 mesh, which is +0.00 eV. The oxide's band edges are its bulk's in the same functional, lined up by the potential at its inner atoms. A glass's lie in the tails of its bands. The cell is neutral, so any charge on the defect comes from the electrodes, whose Fermi level sets it. Every value is for this cell's 8.9 × 10¹³ defects per cm², with no correction to a lone defect. Inside the oxide that density favours smaller charges, lowers a positive defect's levels and raises a negative one's. No value has vibrations or temperature.", "known_errors": "Against 10 measured barriers for electrons, in stacks with stoichiometric interfaces, HSE06 was 1.34 eV off on average (42% of their size), mostly too low. That failed our check, as it did no better between like cases than predicting no change. Against 8 measured barriers for electrons, in stacks with oxidised interfaces, HSE06 was 0.80 eV off on average (25% of their size), mostly too low. That failed our check, as it did no better between like cases than predicting no change. A defect's shift of the barrier had the measured sign in 9 of 9 cases in HSE06, as a median over sites, though 7 of those medians were under 0.1 eV. No formation energy or size of a shift was checked. Where this model's barriers differ from a real gate's, a defect inside the oxide can take another charge there, and its energy differs by about its charge times that. In r²SCAN, doubling the cell's area (at one k-point) lowered the formation energies of charged defects inside the oxide by 0.07 to 0.21 eV in HfO₂ (four cases, averaging 3.5% of their mean size) and by 0.4 to 0.5 eV in SiO₂ (three, 23%). It moved two in amorphous Al₂O₃ by −0.1 and +0.7 eV, the second of which had rebuilt the small cell's glass, and two at an interface by up to 0.06 eV. A harder search, from other random starts, agreed within 0.02 eV in 22 of 23 sampled cases, and lowered one O vacancy in a glass by 1.4 eV (23%). Both used only PET-MAD. Further starts from another learned potential lowered 5 of 50 cases by over 0.1 eV, by a median of 0.4 eV (19%) and up to 4.8, and the method says whether this case had those. No search annealed, so a lower form can still be missed, above all in a glass.", "notes": ["In r²SCAN O251 and O97 have moved in a chain, so in effect one O has left its site, 1.3 Å from the electrode's outer plane at interface 1, for a place 4.1 Å away and 1.5 Å from the electrode's outer plane at interface 1. So the values are of the defect together with that rearrangement.", "In r²SCAN the bonding also changed over 5 Å from the defect (Mo72–O163), which is particular to this model, and the bands' shifts include that dipole."], "conventions": "A formation energy exchanges atoms with Si and fcc Al. A solid element has its r²SCAN structure and no spin, and a hybrid's energy for a metal is a doubtful zero. Edges and peaks count from the Fermi level, and the near atoms' places from the defect, with z rising through the oxide from interface 1 to 2. The barrier runs from the Fermi level to the oxide's conduction edge. The bands' shift fades towards a far electrode because the two are shorted. The barrier's shift follows that of the bands back to the nearer interface, and a positive one raises the electrode's effective work function. A peak is one in the density of Kohn–Sham states on the oxide's atoms near the defect, between −5 and +2.8 eV, and isn't a charge transition level. An orbital of both spins that lay wholly on those atoms would count as two states.", "the_site_in_the_clean_stack_in_r²SCAN": [{"atom": "Al113", "bonds_angstrom": ["O 1.80", "O 1.83", "O 1.84", "O 1.88", "O 2.05"], "bader_charge": 2.56}], "electron_barrier_of_the_clean_interface_eV": {"HSE06": 1.79, "LAK": 1.5, "r²SCAN": 1.46, "PBEsol": 1.01}, "agreement_of_the_functionals": {"formation_energy": "the same sign in all, with a spread of 0.14 eV, or 27% of its mean size", "shift_of_the_barrier": "the same sign in all, with a spread of 0.05 eV, or 18% of its mean size"}, "relaxed_structure": {"r²SCAN": {"bonds_angstrom": {"Si260": {"O251": 1.6, "O150": 1.6, "O227": 1.63, "O214": 1.64}}, "new_bonds_between_host_atoms_angstrom": {"Mo67–O150": 2.22, "Mo78–O97": 2.17, "Mo79–O97": 2.12, "Mo80–O97": 2.15, "Al142–O251": 1.87, "Al217–O251": 1.96}, "broken_bonds_angstrom": {"Mo66–O251": 4.67, "Mo67–O251": 3.4, "Mo70–O251": 4.73, "Mo72–O163": 2.94, "Mo75–O150": 3.85, "Mo80–O165": 3.24, "O97–Al142": 3.81}, "largest_move_of_a_host_atom_angstrom": {"within 5 Å": 2.77, "beyond": 0.49}, "near_atoms_angstrom": {"Si260": [0.0, 0.0, 0.0], "O251": [0.35, 1.52, 0.35], "O150": [0.23, -0.41, -1.53], "O227": [-1.52, -0.41, 0.45], "O214": [0.74, -1.05, 1.02], "Al222": [-0.9, -1.83, 1.72], "Al225": [-2.9, 0.63, 0.03], "Al226": [2.43, -0.85, 1.64], "O168": [2.93, 0.66, 0.84], "Al142": [1.93, 2.23, 1.07], "Mo67": [1.2, 1.05, -2.91], "Al217": [-0.59, 3.24, 0.46], "O147": [-2.41, 2.23, 0.54], "O247": [-2.79, 0.67, -1.72], "Mo71": [-1.47, -0.81, -2.98], "O109": [-1.41, -3.19, 0.7], "O162": [-0.31, 3.63]}}}, "other_minima_without_the_electronic_search": {"r²SCAN": [{"eV_higher": 0.93, "bonded_to": "three O and one Mo"}, {"eV_higher": 1.27, "bonded_to": "five O"}, {"eV_higher": 1.33, "bonded_to": "four O"}]}, "electrons": {"HSE06": {"oxide_edges_nearest_the_defect_in_the_clean_stack_eV": {"valence": -3.65, "conduction": 1.78}, "those_edges_as_the_layer_of_defects_shifts_them_eV": {"valence": -3.79, "conduction": 1.65}, "peaks_that_it_adds_in_that_gap": "none found", "bader_electrons_gained_by_the_electrode": 0.41, "bader_charges": {"Si260": 3.31, "O251": -1.72, "O150": -1.55, "O227": -1.71, "O214": -1.71}, "their_changes_from_the_clean_stack": {"O251": -0.34, "O150": -0.24, "O227": 0.0, "O214": 0.0}, "spin_on_the_near_atoms_muB": 0.0, "shift_of_the_oxide's_bands_eV_by_distance_from_that_interface": {"4 Å": -0.15, "8 Å": -0.2, "10 Å": -0.12, "13 Å": -0.08, "16 Å": -0.03}}, "LAK": {"oxide_edges_nearest_the_defect_in_the_clean_stack_eV": {"valence": -2.98, "conduction": 1.5}, "those_edges_as_the_layer_of_defects_shifts_them_eV": {"valence": -3.11, "conduction": 1.37}, "peaks_that_it_adds_in_that_gap": "none found", "bader_electrons_gained_by_the_electrode": 0.39, "bader_charges": {"Si260": 3.36, "O251": -1.73, "O150": -1.57, "O227": -1.73, "O214": -1.73}, "their_changes_from_the_clean_stack": {"O251": -0.35, "O227": -0.01, "O214": -0.01}, "spin_on_the_near_atoms_muB": 0.04, "shift_of_the_oxide's_bands_eV_by_distance_from_that_interface": {"4 Å": -0.15, "8 Å": -0.21, "10 Å": -0.13, "13 Å": -0.08, "16 Å": -0.04}}, "r²SCAN": {"oxide_edges_nearest_the_defect_in_the_clean_stack_eV": {"valence": -2.92, "conduction": 1.45}, "those_edges_as_the_layer_of_defects_shifts_them_eV": {"valence": -3.05, "conduction": 1.33}, "peaks_that_it_adds_in_that_gap": "none found", "bader_electrons_gained_by_the_electrode": 0.38, "bader_charges": {"Si260": 3.33, "O251": -1.72, "O150": -1.55, "O227": -1.72, "O214": -1.72}, "their_changes_from_the_clean_stack": {"O251": -0.37, "O150": -0.26, "O227": 0.0, "O214": -0.01}, "spin_on_the_near_atoms_muB": 0.0, "shift_of_the_oxide's_bands_eV_by_distance_from_that_interface": {"4 Å": -0.14, "8 Å": -0.2, "10 Å": -0.12, "13 Å": -0.07, "16 Å": -0.03}}, "PBEsol": {"oxide_edges_nearest_the_defect_in_the_clean_stack_eV": {"valence": -2.61, "conduction": 1.01}, "those_edges_as_the_layer_of_defects_shifts_them_eV": {"valence": -2.72, "conduction": 0.89}, "peaks_that_it_adds_in_that_gap": "none found", "bader_electrons_gained_by_the_electrode": 0.36, "bader_charges": {"Si260": 3.23, "O251": -1.68, "O150": -1.49, "O227": -1.68, "O214": -1.68}, "their_changes_from_the_clean_stack": {"O251": -0.38, "O150": -0.26, "O227": -0.01, "O214": -0.01}, "spin_on_the_near_atoms_muB": 0.0, "shift_of_the_oxide's_bands_eV_by_distance_from_that_interface": {"4 Å": -0.13, "8 Å": -0.18, "10 Å": -0.1, "13 Å": -0.07, "16 Å": -0.03}}}, "run_times": ["search of the defect's forms with the learned potential PET-MAD (259 atoms): 306 s on 16 vCPUs (AMD EPYC).", "relaxation with r²SCAN, 7 runs (259 atoms): 69 to 570 s each on 16 vCPUs (AMD EPYC, Intel Xeon).", "single point with r²SCAN, 4 runs (259 atoms): 315 to 1,403 s each on 16 vCPUs (AMD EPYC).", "relaxations with a learned potential, and not DFT (259 atoms): 13 s on one shared H100.", "single point with HSE06 (259 atoms): 155 s on one H200.", "single point with HSE06 (259 atoms): 210 s on one H100.", "single point with LAK (259 atoms): 894 s on 16 vCPUs (AMD EPYC).", "run in the DFT code that needed a larger machine (259 atoms): 1,338 s on 16 vCPUs (AMD EPYC).", "single point with LAK (259 atoms): 2,040 s on 32 vCPUs (AMD EPYC).", "single point with PBEsol, 2 runs (259 atoms): 379 to 689 s each on 16 vCPUs (AMD EPYC)."]}